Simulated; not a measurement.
{"formula": "Cu2AgZn2", "space_group": "C2/m", "property": "orbital make-up of the electronic states", "method": {"name": "r²SCAN, with Löwdin's projections of the states", "program": "our DFT code", "known_error": "In our tests on 61 crystals, our DFT code and VASP agreed within 0.05 eV on a centre and 1 point on a share nine times in ten, but another choice of orbitals often changes a share by 10 to 60% of itself, and typically moves a centre by 0.1 eV, or by 0.3 for an early metal's d and 0.7 for a metal's p."}, "notes": ["Our DFT code projects the states on free atoms' orbitals, made orthogonal by Löwdin's method, and our own script averages over energy, so counts and shares are approximate.", "A shell's centre is the mean energy of the middle 80% of its filled states, over all its element's atoms, and its marks are the means around their 10% and 90% points. Its count includes its share of the bonds, so a formally empty shell has one too.", "In our tests against measurement (in arXiv:1505.05245 and arXiv:2007.11150), r²SCAN put the d states of Zn and Cd 1.6 to 3.2 eV too high.", "Energies are from the Fermi level, and states are counted down to −12 eV, or −17 for Zn 3d. A shell may have gaps between its marks, so its centre is a mean and needn't be a level. Weight in a distant band can pull a mark far out, and the centre too.", "Densities of states are of both spins, and are converged to about 5%, except beside narrow peaks and in dips. Those at the Fermi level are averaged over about 0.1 eV, so beside a steep edge they take in its tail."], "caution": "Some of these results are doubtful; see the notes after them.", "values": {"filled_shells": {"Cu 3d": {"electrons_per_atom": 9.8, "centre_eV": -3.07, "lower_mark_eV": -4.3, "upper_mark_eV": -2.3}, "Ag 4d": {"electrons_per_atom": 9.8, "centre_eV": -5.56, "lower_mark_eV": -7.0, "upper_mark_eV": -3.8}, "Zn 3d": {"electrons_per_atom": 10.0, "centre_eV": -7.76, "lower_mark_eV": -8.1, "upper_mark_eV": -6.9}}, "states_at_the_fermi_level_per_eV_per_atom": 0.24, "mean_states_per_eV_per_atom_in_ranges_from_the_fermi_level": {"−1.5 to 0 eV": 0.3, "−0.3 to 0 eV": 0.26, "0 to 0.3 eV": 0.24, "0 to 1.5 eV": 0.23}, "shares_at_the_fermi_level_percent": {"Cu 3d": 11, "Ag 4d": 3, "Zn 3d": 1, "the rest": 85}, "states_at_the_fermi_level_per_eV_per_atom_of_its_element": {"Cu 3d": 0.068, "Ag 4d": 0.036, "Zn 3d": 0.006}}, "structure": {"cell": {"a": 8.32, "b": 3.714, "c": 5.953, "beta": 132.74}, "sites": [["Cu", "4i", 0.1958, 0, 0.5987], ["Ag", "2a", 0, 0, 0], ["Zn", "4i", 0.4124, 0, 0.2202]], "relaxed_in": "r²SCAN", "starting_structure": "a calculated one from the Alexandria database"}, "ground_state": {"method": "r²SCAN", "program": "our DFT code", "energy_above_hull_meV_per_atom": 61, "magnetic_order": "none"}, "notes_on_the_results": {"notes": ["Within 1.5 eV of the Fermi level the density of states, per eV and atom and averaged over about 0.1 eV, is highest (0.34) at the lower end of that range. Within 1.5 eV of the Fermi level it is lowest (0.20) at the upper end of that range.", "The rest of the states lies in shells that aren't named, such as most elements' outer s, or in no orbital, as between the atoms. At the Fermi level it is so large that the named shells are a poor description. Most metals' empty p shells aren't projected on, so their neighbours' counts and shares take in part of that weight."]}, "run_times": {"this_property": ["Our DFT code, r²SCAN single point with density of states (5 atoms, 11×11×11 k-mesh, 21×21×21 k-mesh for the density of states): 22 s on 16 vCPUs (AMD EPYC)."]}}